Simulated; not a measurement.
{"series": "A free film of HfO2 with faces that come from the fluorite cube's {100}, 6 layers of cations thick, at its crystal's own lattice, with 2 × (HCl taken up) on each face of the cell", "what_changes": "the phase and its face", "about": "These values are gathered from the members' own records, and the series may have further members that aren't given here. A pair of members is compared in the methods that have both. The methods disagree on it if two put it in opposite orders, each by more than any stated margin, and it's otherwise too close to tell if one is within that margin. Signs are counted likewise. A percentage is null where the mean size is within the margin. Agreement between methods doesn't show that they're right.", "quantities": [{"quantity": "the mean surface energy of its two faces, against free HCl at 0 K, in J/m²", "methods_and_checks": ["Single points, in VASP unless another code is named, on r²SCAN+rVV10 structures that the learned potential PET-MAD searched, at 0 K with static nuclei. One-shot HSE06 is HSE06's energy and levels on r²SCAN+rVV10's orbitals, without self-consistency. It hasn't been checked against measurements. A search with twice the effort, from another seed, found a lower form, by over 0.02 J/m², in 3 of 34 films with an ending or moved ions that keep their phase. The largest gain was 0.09 J/m², or 8% of their mean surface energy. The records give the forms so found, but a film with no such start may have missed as much."], "members": [{"member": "antipolar orthorhombic (Pbca), (100)", "note": "The bare film that its change counts from is only metastable, 0.37 J/m² over one that has left the phase, in r²SCAN+rVV10.", "r²SCAN+rVV10": -0.193, "r²SCAN": -0.172, "PBEsol": -0.223, "LDA": -0.502, "one-shot HSE06": -0.099, "HSE06": -0.105}, {"member": "monoclinic (P2₁/c), (001)", "r²SCAN+rVV10": -0.072, "r²SCAN": -0.065, "PBEsol": -0.118, "LDA": -0.384, "one-shot HSE06": -0.02, "HSE06": -0.027}, {"member": "monoclinic (P2₁/c), (010)", "r²SCAN+rVV10": -0.095, "r²SCAN": -0.069, "PBEsol": -0.156, "LDA": -0.442, "one-shot HSE06": -0.004, "HSE06": -0.009}, {"member": "monoclinic (P2₁/c), (100)", "r²SCAN+rVV10": -0.155, "r²SCAN": -0.124, "PBEsol": -0.164, "LDA": -0.419, "one-shot HSE06": -0.043, "HSE06": -0.048}, {"member": "polar orthorhombic (Pca2₁), (001)", "note": "It has left its phase, as it was cut, and its middle fits the polar orthorhombic (Pca2₁) crystal."}, {"member": "polar orthorhombic (Pca2₁), (010)", "note": "The bare film that its change counts from is only metastable, 0.44 J/m² over one that has left the phase, in r²SCAN+rVV10.", "r²SCAN+rVV10": -0.244, "r²SCAN": -0.215, "PBEsol": -0.266, "LDA": -0.545, "one-shot HSE06": -0.134, "HSE06": -0.139}, {"member": "polar orthorhombic (Pca2₁), (100)", "note": "The bare film that its change counts from is only metastable, 0.06 J/m² over one that has left the phase, in r²SCAN+rVV10.", "r²SCAN+rVV10": 0.018, "r²SCAN": 0.037, "PBEsol": -0.033, "LDA": -0.344, "one-shot HSE06": 0.088, "HSE06": 0.081}, {"member": "tetragonal (P4₂/nmc), (001)", "note": "A film that we count as having left this phase is 0.20 J/m² lower in r²SCAN+rVV10. Any faces with which it leaves its phase are passed over, so its faces needn't be those that it has at other thicknesses. The bare film that its change counts from is only metastable, 0.19 J/m² over one that has left the phase, in r²SCAN+rVV10.", "r²SCAN+rVV10": -0.15, "r²SCAN": -0.127, "PBEsol": -0.176, "LDA": -0.478, "one-shot HSE06": -0.054, "HSE06": -0.06}, {"member": "tetragonal (P4₂/nmc), (110)", "note": "A film that we count as having left this phase is 0.44 J/m² lower in r²SCAN+rVV10. Any faces with which it leaves its phase are passed over, so its faces needn't be those that it has at other thicknesses.", "r²SCAN+rVV10": 0.035, "r²SCAN": 0.045, "PBEsol": -0.005, "LDA": -0.253, "one-shot HSE06": 0.122, "HSE06": 0.116}], "agreement": {"margin": 0.02, "all methods": {"on_each_member's_sign": {"agree": 4, "disagree": 2, "too_close_to_tell": 2}, "on_each_pair's_order": {"agree": 23, "disagree": 1, "too_close_to_tell": 4}}, "r²SCAN against r²SCAN+rVV10": {"on_each_member's_sign": {"agree": 7, "disagree": 0, "too_close_to_tell": 1}, "on_each_pair's_order": {"agree": 25, "disagree": 0, "too_close_to_tell": 3}, "mean_difference": 0.0207, "mean_absolute_difference_as_percent_of_the_mean_size": 17.3, "mean_absolute_difference_in_changes_between_members_as_percent_of_their_mean_size": 8.6}, "PBEsol against r²SCAN+rVV10": {"on_each_member's_sign": {"agree": 6, "disagree": 0, "too_close_to_tell": 2}, "on_each_pair's_order": {"agree": 24, "disagree": 0, "too_close_to_tell": 4}, "mean_difference": -0.0356, "mean_absolute_difference_as_percent_of_the_mean_size": 29.6, "mean_absolute_difference_in_changes_between_members_as_percent_of_their_mean_size": 17.5}, "LDA against r²SCAN+rVV10": {"on_each_member's_sign": {"agree": 6, "disagree": 1, "too_close_to_tell": 1}, "on_each_pair's_order": {"agree": 25, "disagree": 1, "too_close_to_tell": 2}, "mean_difference": -0.314, "mean_absolute_difference_as_percent_of_the_mean_size": 261.0, "mean_absolute_difference_in_changes_between_members_as_percent_of_their_mean_size": 32.2}, "one-shot HSE06 against r²SCAN+rVV10": {"on_each_member's_sign": {"agree": 5, "disagree": 0, "too_close_to_tell": 3}, "on_each_pair's_order": {"agree": 25, "disagree": 0, "too_close_to_tell": 3}, "mean_difference": 0.089, "mean_absolute_difference_as_percent_of_the_mean_size": 74.0, "mean_absolute_difference_in_changes_between_members_as_percent_of_their_mean_size": 19.6}, "HSE06 against r²SCAN+rVV10": {"on_each_member's_sign": {"agree": 6, "disagree": 0, "too_close_to_tell": 2}, "on_each_pair's_order": {"agree": 25, "disagree": 0, "too_close_to_tell": 3}, "mean_difference": 0.0831, "mean_absolute_difference_as_percent_of_the_mean_size": 69.1, "mean_absolute_difference_in_changes_between_members_as_percent_of_their_mean_size": 20.3}}}, {"quantity": "the film's energy over the compound's usual crystal, against free HCl at 0 K, in meV per cation", "methods_and_checks": ["Single points, in VASP unless another code is named, on r²SCAN+rVV10 structures that the learned potential PET-MAD searched, at 0 K with static nuclei. One-shot HSE06 is HSE06's energy and levels on r²SCAN+rVV10's orbitals, without self-consistency. It hasn't been checked against measurements. A search with twice the effort, from another seed, found a lower form, by over 0.02 J/m², in 3 of 34 films with an ending or moved ions that keep their phase. The largest gain was 0.09 J/m², or 8% of their mean surface energy. The records give the forms so found, but a film with no such start may have missed as much."], "members": [{"member": "antipolar orthorhombic (Pbca), (100)", "note": "The bare film that its change counts from is only metastable, 0.37 J/m² over one that has left the phase, in r²SCAN+rVV10.", "r²SCAN+rVV10": -28.9, "r²SCAN": -2.9, "PBEsol": -18.8, "LDA": -108.3, "one-shot HSE06": 29.9, "HSE06": 29.1}, {"member": "monoclinic (P2₁/c), (001)", "r²SCAN+rVV10": -19.8, "r²SCAN": -18.0, "PBEsol": -32.4, "LDA": -105.3, "one-shot HSE06": -5.6, "HSE06": -7.5}, {"member": "monoclinic (P2₁/c), (010)", "r²SCAN+rVV10": -26.1, "r²SCAN": -19.0, "PBEsol": -42.8, "LDA": -121.2, "one-shot HSE06": -1.0, "HSE06": -2.5}, {"member": "monoclinic (P2₁/c), (100)", "r²SCAN+rVV10": -43.7, "r²SCAN": -35.1, "PBEsol": -46.3, "LDA": -118.5, "one-shot HSE06": -12.2, "HSE06": -13.5}, {"member": "polar orthorhombic (Pca2₁), (001)", "note": "It has left its phase, as it was cut, and its middle fits the polar orthorhombic (Pca2₁) crystal.", "r²SCAN+rVV10": 7.8, "r²SCAN": 32.9, "PBEsol": 15.4, "LDA": -73.2, "one-shot HSE06": 64.8, "HSE06": 64.0}, {"member": "polar orthorhombic (Pca2₁), (010)", "note": "The bare film that its change counts from is only metastable, 0.44 J/m² over one that has left the phase, in r²SCAN+rVV10.", "r²SCAN+rVV10": -21.9, "r²SCAN": 2.8, "PBEsol": -12.8, "LDA": -100.6, "one-shot HSE06": 35.1, "HSE06": 34.3}, {"member": "polar orthorhombic (Pca2₁), (100)", "note": "The bare film that its change counts from is only metastable, 0.06 J/m² over one that has left the phase, in r²SCAN+rVV10.", "r²SCAN+rVV10": 49.6, "r²SCAN": 71.3, "PBEsol": 51.2, "LDA": -41.8, "one-shot HSE06": 95.0, "HSE06": 93.6}, {"member": "tetragonal (P4₂/nmc), (001)", "note": "A film that we count as having left this phase is 0.20 J/m² lower in r²SCAN+rVV10. Any faces with which it leaves its phase are passed over, so its faces needn't be those that it has at other thicknesses. The bare film that its change counts from is only metastable, 0.19 J/m² over one that has left the phase, in r²SCAN+rVV10.", "r²SCAN+rVV10": 88.0, "r²SCAN": 113.9, "PBEsol": 88.3, "LDA": -11.9, "one-shot HSE06": 141.3, "HSE06": 138.7}, {"member": "tetragonal (P4₂/nmc), (110)", "note": "A film that we count as having left this phase is 0.44 J/m² lower in r²SCAN+rVV10. Any faces with which it leaves its phase are passed over, so its faces needn't be those that it has at other thicknesses.", "r²SCAN+rVV10": 137.2, "r²SCAN": 159.8, "PBEsol": 133.4, "LDA": 46.1, "one-shot HSE06": 188.6, "HSE06": 186.2}], "agreement": {"margin": 3.0, "all methods": {"on_each_member's_sign": {"agree": 3, "disagree": 5, "too_close_to_tell": 1}, "on_each_pair's_order": {"agree": 31, "disagree": 2, "too_close_to_tell": 3}}, "r²SCAN against r²SCAN+rVV10": {"on_each_member's_sign": {"agree": 7, "disagree": 0, "too_close_to_tell": 2}, "on_each_pair's_order": {"agree": 32, "disagree": 1, "too_close_to_tell": 3}, "mean_difference": 18.2, "mean_absolute_difference_as_percent_of_the_mean_size": 38.7, "mean_absolute_difference_in_changes_between_members_as_percent_of_their_mean_size": 15.1}, "PBEsol against r²SCAN+rVV10": {"on_each_member's_sign": {"agree": 9, "disagree": 0}, "on_each_pair's_order": {"agree": 33, "disagree": 1, "too_close_to_tell": 2}, "mean_difference": -0.778, "mean_absolute_difference_as_percent_of_the_mean_size": 15.2, "mean_absolute_difference_in_changes_between_members_as_percent_of_their_mean_size": 15.9}, "LDA against r²SCAN+rVV10": {"on_each_member's_sign": {"agree": 6, "disagree": 3}, "on_each_pair's_order": {"agree": 32, "disagree": 0, "too_close_to_tell": 4}, "mean_difference": -86.3, "mean_absolute_difference_as_percent_of_the_mean_size": 183.7, "mean_absolute_difference_in_changes_between_members_as_percent_of_their_mean_size": 14.6}, "one-shot HSE06 against r²SCAN+rVV10": {"on_each_member's_sign": {"agree": 6, "disagree": 2, "too_close_to_tell": 1}, "on_each_pair's_order": {"agree": 32, "disagree": 2, "too_close_to_tell": 2}, "mean_difference": 43.7, "mean_absolute_difference_as_percent_of_the_mean_size": 93.1, "mean_absolute_difference_in_changes_between_members_as_percent_of_their_mean_size": 26.5}, "HSE06 against r²SCAN+rVV10": {"on_each_member's_sign": {"agree": 6, "disagree": 2, "too_close_to_tell": 1}, "on_each_pair's_order": {"agree": 32, "disagree": 2, "too_close_to_tell": 2}, "mean_difference": 42.2, "mean_absolute_difference_as_percent_of_the_mean_size": 89.9, "mean_absolute_difference_in_changes_between_members_as_percent_of_their_mean_size": 27.0}}}, {"quantity": "the film's gap, in eV", "methods_and_checks": ["Single points, in VASP unless another code is named, on r²SCAN+rVV10 structures that the learned potential PET-MAD searched, at 0 K with static nuclei. One-shot HSE06 is HSE06's energy and levels on r²SCAN+rVV10's orbitals, without self-consistency. The crystals' ionisation energies in HSE06, one-shot or self-consistent, against 9 from photoemission on oxides and GaN: 7% off on average (our mark is 10%), and 3 are too large in size; the changes between them are 71% off (mark 50%), and 24 of 27 go the right way. This missed our marks. A search with twice the effort, from another seed, found a lower form, by over 0.02 J/m², in 3 of 34 films with an ending or moved ions that keep their phase. The largest gain was 0.09 J/m², or 8% of their mean surface energy. The records give the forms so found, but a film with no such start may have missed as much. With hydrogen on the faces, the levels depend on which of several nearly tied arrangements is lowest. In 33 of our first 94 watered films with several forms, those within 0.1 eV of each other differed by over 0.5 eV in the vacuum's step, and by up to 1.9 eV, or 30% of an ionisation energy. One-shot gaps are wider than self-consistent ones by 10% in TiO2, 32% in CeO2, and within 5% of them in our other compounds that had both."], "members": [{"member": "antipolar orthorhombic (Pbca), (100)", "note": "The bare film that its change counts from is only metastable, 0.37 J/m² over one that has left the phase, in r²SCAN+rVV10.", "r²SCAN+rVV10": 4.16, "one-shot HSE06": 5.29, "HSE06": 5.12}, {"member": "monoclinic (P2₁/c), (001)", "r²SCAN+rVV10": 3.8, "one-shot HSE06": 4.92, "HSE06": 4.77}, {"member": "monoclinic (P2₁/c), (010)", "r²SCAN+rVV10": 4.0, "one-shot HSE06": 5.12, "HSE06": 4.98}, {"member": "monoclinic (P2₁/c), (100)", "r²SCAN+rVV10": 4.03, "one-shot HSE06": 5.13, "HSE06": 4.96}, {"member": "polar orthorhombic (Pca2₁), (001)", "note": "It has left its phase, as it was cut, and its middle fits the polar orthorhombic (Pca2₁) crystal.", "r²SCAN+rVV10": 4.25, "one-shot HSE06": 5.37, "HSE06": 5.21}, {"member": "polar orthorhombic (Pca2₁), (010)", "note": "The bare film that its change counts from is only metastable, 0.44 J/m² over one that has left the phase, in r²SCAN+rVV10.", "r²SCAN+rVV10": 4.25, "one-shot HSE06": 5.37, "HSE06": 5.2}, {"member": "polar orthorhombic (Pca2₁), (100)", "note": "The bare film that its change counts from is only metastable, 0.06 J/m² over one that has left the phase, in r²SCAN+rVV10.", "r²SCAN+rVV10": 4.08, "one-shot HSE06": 5.25, "HSE06": 5.1}, {"member": "tetragonal (P4₂/nmc), (001)", "note": "A film that we count as having left this phase is 0.20 J/m² lower in r²SCAN+rVV10. Any faces with which it leaves its phase are passed over, so its faces needn't be those that it has at other thicknesses. The bare film that its change counts from is only metastable, 0.19 J/m² over one that has left the phase, in r²SCAN+rVV10.", "r²SCAN+rVV10": 4.19, "one-shot HSE06": 5.36, "HSE06": 5.17}, {"member": "tetragonal (P4₂/nmc), (110)", "note": "A film that we count as having left this phase is 0.44 J/m² lower in r²SCAN+rVV10. Any faces with which it leaves its phase are passed over, so its faces needn't be those that it has at other thicknesses.", "r²SCAN+rVV10": 4.34, "one-shot HSE06": 5.49, "HSE06": 5.3}], "agreement": {"margin": 0.05, "all methods": {"on_each_member's_sign": {"agree": 9, "disagree": 0}, "on_each_pair's_order": {"agree": 29, "disagree": 0, "too_close_to_tell": 7}}, "one-shot HSE06 against r²SCAN+rVV10": {"on_each_member's_sign": {"agree": 9, "disagree": 0}, "on_each_pair's_order": {"agree": 29, "disagree": 0, "too_close_to_tell": 7}, "mean_difference": 1.13, "mean_absolute_difference_as_percent_of_the_mean_size": 27.5, "mean_absolute_difference_in_changes_between_members_as_percent_of_their_mean_size": 14.5}, "HSE06 against r²SCAN+rVV10": {"on_each_member's_sign": {"agree": 9, "disagree": 0}, "on_each_pair's_order": {"agree": 29, "disagree": 0, "too_close_to_tell": 7}, "mean_difference": 0.968, "mean_absolute_difference_as_percent_of_the_mean_size": 23.5, "mean_absolute_difference_in_changes_between_members_as_percent_of_their_mean_size": 14.5}}}, {"quantity": "the crystal's ionisation energy through the film's faces, as their mean, in eV", "methods_and_checks": ["Single points, in VASP unless another code is named, on r²SCAN+rVV10 structures that the learned potential PET-MAD searched, at 0 K with static nuclei. One-shot HSE06 is HSE06's energy and levels on r²SCAN+rVV10's orbitals, without self-consistency. The crystals' ionisation energies in HSE06, one-shot or self-consistent, against 9 from photoemission on oxides and GaN: 7% off on average (our mark is 10%), and 3 are too large in size; the changes between them are 71% off (mark 50%), and 24 of 27 go the right way. This missed our marks. A search with twice the effort, from another seed, found a lower form, by over 0.02 J/m², in 3 of 34 films with an ending or moved ions that keep their phase. The largest gain was 0.09 J/m², or 8% of their mean surface energy. The records give the forms so found, but a film with no such start may have missed as much. With hydrogen on the faces, the levels depend on which of several nearly tied arrangements is lowest. In 33 of our first 94 watered films with several forms, those within 0.1 eV of each other differed by over 0.5 eV in the vacuum's step, and by up to 1.9 eV, or 30% of an ionisation energy. One-shot gaps are wider than self-consistent ones by 10% in TiO2, 32% in CeO2, and within 5% of them in our other compounds that had both."], "members": [{"member": "antipolar orthorhombic (Pbca), (100)", "note": "The bare film that its change counts from is only metastable, 0.37 J/m² over one that has left the phase, in r²SCAN+rVV10.", "r²SCAN+rVV10": 8.88, "one-shot HSE06": 9.64, "HSE06": 9.67}, {"member": "monoclinic (P2₁/c), (001)", "r²SCAN+rVV10": 8.95, "one-shot HSE06": 9.69, "HSE06": 9.7}, {"member": "monoclinic (P2₁/c), (010)", "r²SCAN+rVV10": 8.44, "one-shot HSE06": 9.18, "HSE06": 9.19}, {"member": "monoclinic (P2₁/c), (100)", "r²SCAN+rVV10": 8.62, "one-shot HSE06": 9.36, "HSE06": 9.38}, {"member": "polar orthorhombic (Pca2₁), (001)", "note": "It has left its phase, as it was cut, and its middle fits the polar orthorhombic (Pca2₁) crystal."}, {"member": "polar orthorhombic (Pca2₁), (010)", "note": "The bare film that its change counts from is only metastable, 0.44 J/m² over one that has left the phase, in r²SCAN+rVV10.", "r²SCAN+rVV10": 8.76, "one-shot HSE06": 9.52, "HSE06": 9.55}, {"member": "polar orthorhombic (Pca2₁), (100)", "note": "The bare film that its change counts from is only metastable, 0.06 J/m² over one that has left the phase, in r²SCAN+rVV10.", "r²SCAN+rVV10": 8.81, "one-shot HSE06": 9.56, "HSE06": 9.57}, {"member": "tetragonal (P4₂/nmc), (001)", "note": "A film that we count as having left this phase is 0.20 J/m² lower in r²SCAN+rVV10. Any faces with which it leaves its phase are passed over, so its faces needn't be those that it has at other thicknesses. The bare film that its change counts from is only metastable, 0.19 J/m² over one that has left the phase, in r²SCAN+rVV10.", "r²SCAN+rVV10": 9.19, "one-shot HSE06": 9.91, "HSE06": 9.96}, {"member": "tetragonal (P4₂/nmc), (110)", "note": "A film that we count as having left this phase is 0.44 J/m² lower in r²SCAN+rVV10. Any faces with which it leaves its phase are passed over, so its faces needn't be those that it has at other thicknesses.", "r²SCAN+rVV10": 8.91, "one-shot HSE06": 9.62, "HSE06": 9.67}], "agreement": {"margin": 0.05, "all methods": {"on_each_member's_sign": {"agree": 8, "disagree": 0}, "on_each_pair's_order": {"agree": 24, "disagree": 0, "too_close_to_tell": 4}}, "one-shot HSE06 against r²SCAN+rVV10": {"on_each_member's_sign": {"agree": 8, "disagree": 0}, "on_each_pair's_order": {"agree": 24, "disagree": 0, "too_close_to_tell": 4}, "mean_difference": 0.74, "mean_absolute_difference_as_percent_of_the_mean_size": 8.4, "mean_absolute_difference_in_changes_between_members_as_percent_of_their_mean_size": 7.8}, "HSE06 against r²SCAN+rVV10": {"on_each_member's_sign": {"agree": 8, "disagree": 0}, "on_each_pair's_order": {"agree": 24, "disagree": 0, "too_close_to_tell": 4}, "mean_difference": 0.766, "mean_absolute_difference_as_percent_of_the_mean_size": 8.7, "mean_absolute_difference_in_changes_between_members_as_percent_of_their_mean_size": 6.9}}}, {"quantity": "the energy of the change from the bare film, against free HCl at 0 K, in eV for each (HCl taken up)", "methods_and_checks": ["Single points, in VASP unless another code is named, on r²SCAN+rVV10 structures that the learned potential PET-MAD searched, at 0 K with static nuclei. One-shot HSE06 is HSE06's energy and levels on r²SCAN+rVV10's orbitals, without self-consistency. It hasn't been checked against measurements. A search with twice the effort, from another seed, found a lower form, by over 0.02 J/m², in 3 of 34 films with an ending or moved ions that keep their phase. The largest gain was 0.09 J/m², or 8% of their mean surface energy. The records give the forms so found, but a film with no such start may have missed as much."], "members": [{"member": "antipolar orthorhombic (Pbca), (100)", "note": "The bare film that its change counts from is only metastable, 0.37 J/m² over one that has left the phase, in r²SCAN+rVV10.", "r²SCAN+rVV10": -2.104, "r²SCAN": -1.874, "PBEsol": -1.782, "LDA": -2.191, "one-shot HSE06": -1.688, "HSE06": -1.687}, {"member": "monoclinic (P2₁/c), (001)", "r²SCAN+rVV10": -1.732, "r²SCAN": -1.508, "PBEsol": -1.495, "LDA": -1.951, "one-shot HSE06": -1.347, "HSE06": -1.349}, {"member": "monoclinic (P2₁/c), (010)", "r²SCAN+rVV10": -1.555, "r²SCAN": -1.343, "PBEsol": -1.344, "LDA": -1.788, "one-shot HSE06": -1.181, "HSE06": -1.184}, {"member": "monoclinic (P2₁/c), (100)", "r²SCAN+rVV10": -2.0, "r²SCAN": -1.773, "PBEsol": -1.68, "LDA": -2.083, "one-shot HSE06": -1.587, "HSE06": -1.587}, {"member": "polar orthorhombic (Pca2₁), (010)", "note": "The bare film that its change counts from is only metastable, 0.44 J/m² over one that has left the phase, in r²SCAN+rVV10.", "r²SCAN+rVV10": -2.114, "r²SCAN": -1.885, "PBEsol": -1.792, "LDA": -2.198, "one-shot HSE06": -1.699, "HSE06": -1.698}, {"member": "polar orthorhombic (Pca2₁), (100)", "note": "The bare film that its change counts from is only metastable, 0.06 J/m² over one that has left the phase, in r²SCAN+rVV10.", "r²SCAN+rVV10": -1.552, "r²SCAN": -1.313, "PBEsol": -1.314, "LDA": -1.779, "one-shot HSE06": -1.138, "HSE06": -1.139}, {"member": "tetragonal (P4₂/nmc), (001)", "note": "A film that we count as having left this phase is 0.20 J/m² lower in r²SCAN+rVV10. Any faces with which it leaves its phase are passed over, so its faces needn't be those that it has at other thicknesses. The bare film that its change counts from is only metastable, 0.19 J/m² over one that has left the phase, in r²SCAN+rVV10.", "r²SCAN+rVV10": -1.527, "r²SCAN": -1.279, "PBEsol": -1.285, "LDA": -1.766, "one-shot HSE06": -1.1, "HSE06": -1.102}, {"member": "tetragonal (P4₂/nmc), (110)", "note": "A film that we count as having left this phase is 0.44 J/m² lower in r²SCAN+rVV10. Any faces with which it leaves its phase are passed over, so its faces needn't be those that it has at other thicknesses.", "r²SCAN+rVV10": -1.827, "r²SCAN": -1.586, "PBEsol": -1.565, "LDA": -2.034, "one-shot HSE06": -1.415, "HSE06": -1.417}], "agreement": {"margin": 0.03, "all methods": {"on_each_member's_sign": {"agree": 8, "disagree": 0}, "on_each_pair's_order": {"agree": 24, "disagree": 0, "too_close_to_tell": 4}}, "r²SCAN against r²SCAN+rVV10": {"on_each_member's_sign": {"agree": 8, "disagree": 0}, "on_each_pair's_order": {"agree": 24, "disagree": 0, "too_close_to_tell": 4}, "mean_difference": 0.231, "mean_absolute_difference_as_percent_of_the_mean_size": 12.8, "mean_absolute_difference_in_changes_between_members_as_percent_of_their_mean_size": 4.5}, "PBEsol against r²SCAN+rVV10": {"on_each_member's_sign": {"agree": 8, "disagree": 0}, "on_each_pair's_order": {"agree": 24, "disagree": 0, "too_close_to_tell": 4}, "mean_difference": 0.269, "mean_absolute_difference_as_percent_of_the_mean_size": 14.9, "mean_absolute_difference_in_changes_between_members_as_percent_of_their_mean_size": 17.7}, "LDA against r²SCAN+rVV10": {"on_each_member's_sign": {"agree": 8, "disagree": 0}, "on_each_pair's_order": {"agree": 24, "disagree": 0, "too_close_to_tell": 4}, "mean_difference": -0.172, "mean_absolute_difference_as_percent_of_the_mean_size": 9.6, "mean_absolute_difference_in_changes_between_members_as_percent_of_their_mean_size": 27.3}, "one-shot HSE06 against r²SCAN+rVV10": {"on_each_member's_sign": {"agree": 8, "disagree": 0}, "on_each_pair's_order": {"agree": 24, "disagree": 0, "too_close_to_tell": 4}, "mean_difference": 0.407, "mean_absolute_difference_as_percent_of_the_mean_size": 22.6, "mean_absolute_difference_in_changes_between_members_as_percent_of_their_mean_size": 6.5}, "HSE06 against r²SCAN+rVV10": {"on_each_member's_sign": {"agree": 8, "disagree": 0}, "on_each_pair's_order": {"agree": 24, "disagree": 0, "too_close_to_tell": 4}, "mean_difference": 0.406, "mean_absolute_difference_as_percent_of_the_mean_size": 22.5, "mean_absolute_difference_in_changes_between_members_as_percent_of_their_mean_size": 6.8}}}, {"quantity": "the mean surface stress, in N/m", "methods_and_checks": ["Single points, in VASP unless another code is named, on r²SCAN+rVV10 structures that the learned potential PET-MAD searched, at 0 K with static nuclei. One-shot HSE06 is HSE06's energy and levels on r²SCAN+rVV10's orbitals, without self-consistency. It hasn't been checked against measurements. A search with twice the effort, from another seed, found a lower form, by over 0.02 J/m², in 3 of 34 films with an ending or moved ions that keep their phase. The largest gain was 0.09 J/m², or 8% of their mean surface energy. The records give the forms so found, but a film with no such start may have missed as much."], "members": [{"member": "antipolar orthorhombic (Pbca), (100)", "note": "The bare film that its change counts from is only metastable, 0.37 J/m² over one that has left the phase, in r²SCAN+rVV10.", "r²SCAN+rVV10": -2.48}, {"member": "monoclinic (P2₁/c), (001)", "r²SCAN+rVV10": -3.08}, {"member": "monoclinic (P2₁/c), (010)", "r²SCAN+rVV10": -3.04}, {"member": "monoclinic (P2₁/c), (100)", "r²SCAN+rVV10": -1.19}, {"member": "polar orthorhombic (Pca2₁), (001)", "note": "It has left its phase, as it was cut, and its middle fits the polar orthorhombic (Pca2₁) crystal."}, {"member": "polar orthorhombic (Pca2₁), (010)", "note": "The bare film that its change counts from is only metastable, 0.44 J/m² over one that has left the phase, in r²SCAN+rVV10.", "r²SCAN+rVV10": -2.23}, {"member": "polar orthorhombic (Pca2₁), (100)", "note": "The bare film that its change counts from is only metastable, 0.06 J/m² over one that has left the phase, in r²SCAN+rVV10.", "r²SCAN+rVV10": -4.95}, {"member": "tetragonal (P4₂/nmc), (001)", "note": "A film that we count as having left this phase is 0.20 J/m² lower in r²SCAN+rVV10. Any faces with which it leaves its phase are passed over, so its faces needn't be those that it has at other thicknesses. The bare film that its change counts from is only metastable, 0.19 J/m² over one that has left the phase, in r²SCAN+rVV10.", "r²SCAN+rVV10": -4.35}, {"member": "tetragonal (P4₂/nmc), (110)", "note": "A film that we count as having left this phase is 0.44 J/m² lower in r²SCAN+rVV10. Any faces with which it leaves its phase are passed over, so its faces needn't be those that it has at other thicknesses.", "r²SCAN+rVV10": -1.32}]}, {"quantity": "the polar shift in the film's middle, as a percentage of the crystal's", "methods_and_checks": ["Single points, in VASP unless another code is named, on r²SCAN+rVV10 structures that the learned potential PET-MAD searched, at 0 K with static nuclei. One-shot HSE06 is HSE06's energy and levels on r²SCAN+rVV10's orbitals, without self-consistency. It hasn't been checked against measurements. A search with twice the effort, from another seed, found a lower form, by over 0.02 J/m², in 3 of 34 films with an ending or moved ions that keep their phase. The largest gain was 0.09 J/m², or 8% of their mean surface energy. The records give the forms so found, but a film with no such start may have missed as much. With hydrogen on the faces, the levels depend on which of several nearly tied arrangements is lowest. In 33 of our first 94 watered films with several forms, those within 0.1 eV of each other differed by over 0.5 eV in the vacuum's step, and by up to 1.9 eV, or 30% of an ionisation energy."], "members": [{"member": "polar orthorhombic (Pca2₁), (001)", "note": "It has left its phase, as it was cut, and its middle fits the polar orthorhombic (Pca2₁) crystal."}, {"member": "polar orthorhombic (Pca2₁), (010)", "note": "The bare film that its change counts from is only metastable, 0.44 J/m² over one that has left the phase, in r²SCAN+rVV10.", "r²SCAN+rVV10": 104.0}, {"member": "polar orthorhombic (Pca2₁), (100)", "note": "The bare film that its change counts from is only metastable, 0.06 J/m² over one that has left the phase, in r²SCAN+rVV10.", "r²SCAN+rVV10": 96.0}]}]}